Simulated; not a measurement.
{"formula": "Sr2AgAu3Ga4", "space_group": "P-4m2", "property": "Bader charges", "method": {"name": "r²SCAN, with Bader's analysis of the density", "program": "our DFT code", "known_error": "In our tests on over 100 crystals, our DFT code's and VASP's mean charges of an element differed by 0.01 e in the median, and by about 0.3 e at most, in perchlorates, where our DFT code's match a calculation with all the electrons."}, "notes": ["Sites are numbered by element in the order of the structure's list, and are given only where an element's atoms differ by 0.05 e or more.", "A Bader charge is not an oxidation state: in a salt it's usually smaller, and in an alloy it also counts how the atoms share the space.", "Our own script averages the atoms' charges, and gives any maximum of the density on a bond between two like atoms of a non-metal or metalloid to those atoms.", "Electrons between the atoms, as in an electride, count as an atom's unless the density has a maximum there.", "The values leave out spin–orbit coupling."], "structure": {"cell": {"a": 4.487, "c": 10.633}, "sites": [["Sr", "2g", 0, 0.5, 0.2522], ["Ag", "1a", 0, 0, 0], ["Au", "1b", 0.5, 0.5, 0], ["Au", "2g", 0, 0.5, 0.6291], ["Ga", "1c", 0.5, 0.5, 0.5], ["Ga", "1d", 0, 0, 0.5], ["Ga", "2g", 0, 0.5, 0.8721]], "relaxed_in": "r²SCAN", "starting_structure": "a calculated one from the Alexandria database"}, "values": {"mean_charges_e": {"Sr": 1.44, "Ag": -0.43, "Au": -1.17, "Ga": 0.26}, "charges_of_unlike_sites_e": {"Au1": -0.99, "Au2": -1.26, "Ga1": 0.32, "Ga2": 0.33, "Ga3": 0.2}, "mean_basin_volumes_Å3": {"Sr": 19.0, "Ag": 22.2, "Au": 27.8, "Ga": 17.6}}, "ground_state": {"method": "r²SCAN", "program": "our DFT code", "energy_above_hull_meV_per_atom": 3, "magnetic_order": "none"}, "run_times": {"this_property": ["Our DFT code, r²SCAN single point with Bader charges (10 atoms, 432 k-points): 31 s on 4 vCPUs (AMD EPYC)."]}}